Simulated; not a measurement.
{"formula": "BiInF4", "space_group": "I4_1/amd", "property": "electric field gradients and quadrupole couplings", "method": {"name": "r²SCAN", "program": "dft", "known_error": "In our tests on 74 crystals, 83 quadrupole couplings of various elements lay typically 10% from the measured ones, and within 25% four times in five, though small ones can be far off."}, "notes": ["The gradients are for atoms at rest. Vzz is the tensor's principal value of largest size. A coupling is the size of eQVzz/h, for the isotope's tabulated quadrupole moment Q (Stone, IAEA, INDC(NDS)-0833, 2021, and for Bi arXiv:2503.19488). The gradients are calculated with harder PAW data than usual, which can change the gradients at elements other than Bi by about a tenth.", "Spin–orbit coupling is left out, which can move the gradients at and beside Bi and In. In our tests it moved some heavy elements' by next to nothing, and Bi's in Bi₂Se₃ by over half.", "The remaining notes are on the crystal's structure and ground state.", "Without spin–orbit coupling, the gap in r²SCAN of a compound of Pb, Bi or Po can be far wider than the real one, as it is in PbTe and Bi₂Te₃.", "With spin–orbit coupling a gap in r²SCAN is usually too narrow, so it needn't be nearer the real one than the gap without."], "structure": {"origin_choice": 2, "cell": {"a": 6.113, "c": 11.051}, "sites": [["Bi", "4a", 0, 0.75, 0.125], ["In", "4b", 0, 0.25, 0.375], ["F", "16f", 0.2036, 0, 0]], "relaxed_in": "r²SCAN", "starting_structure": "a calculated one from the Alexandria database"}, "values": {"sites": {"Bi": {"Vzz_1e21_V_per_m2": 1.14, "asymmetry": 0.0, "Vzz_axis": "along c", "isotope": "209Bi", "quadrupole_coupling_size_MHz": 11.6, "highest_NQR_line_MHz": 1.94}, "In": {"Vzz_1e21_V_per_m2": 1.62, "asymmetry": 0.0, "isotope": "115In", "quadrupole_coupling_size_MHz": 30.2, "highest_NQR_line_MHz": 5.04}, "F": {"Vzz_1e21_V_per_m2": 5.79, "asymmetry": 0.32}}}, "ground_state": {"method": "r²SCAN", "program": "dft", "energy_above_hull_meV_per_atom": 205, "magnetic_order": "none"}, "notes_on_the_results": {"notes": ["By Löwdin's projections, Bi's p orbital along the axis of Vzz holds 0.41 electrons, and the two across it 0.41 each on average. These counts move charge from anions to cations, so they compare only between sites with like neighbours, and to about 0.03 electron. In our tests an imbalance of under 0.2 electron followed the gradient poorly."]}, "run_times": {"this_property": ["r²SCAN single point with electric field gradients (12 atoms, 200 k-points, 800 eV cutoff): 19 s on 4 vCPUs (AMD EPYC).", "r²SCAN single point (12 atoms, 200 k-points): 12 s on 4 vCPUs (AMD EPYC).", "Together these used 2.1 vCPU-minutes."]}}